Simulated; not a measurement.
{"formula": "HfTiBi4", "space_group": "I422", "property": "Bader charges", "method": {"name": "r²SCAN+rVV10, with Bader's analysis of the density", "program": "our DFT code", "known_error": "In our tests on over 100 crystals, our DFT code's and VASP's mean charges of an element differed by 0.01 e in the median, and by about 0.3 e at most, in perchlorates, where our DFT code's match a calculation with all the electrons."}, "notes": ["A Bader charge is not an oxidation state: in a salt it's usually smaller, and in an alloy it also counts how the atoms share the space.", "Our own script averages the atoms' charges, and gives any maximum of the density on a bond between two like atoms of a non-metal or metalloid to those atoms.", "Electrons between the atoms, as in an electride, count as an atom's unless the density has a maximum there.", "The values leave out spin–orbit coupling."], "caution": "The crystal's structure or ground state is in some doubt; see the notes after the results.", "values": {"mean_charges_e": {"Hf": 1.13, "Ti": 1.02, "Bi": -0.54}, "mean_basin_volumes_Å3": {"Hf": 16.7, "Ti": 13.3, "Bi": 29.9}}, "structure": {"cell": {"a": 7.053, "c": 6.012}, "sites": [["Hf", "2a", 0, 0, 0], ["Ti", "2b", 0, 0, 0.5], ["Bi", "8j", 0.1545, 0.6545, 0.25]], "relaxed_in": "r²SCAN+rVV10", "starting_structure": "a calculated one from the Open Quantum Materials Database"}, "ground_state": {"method": "r²SCAN+rVV10", "program": "our DFT code", "energy_above_hull_meV_per_atom": 9, "magnetic_order": "none"}, "notes_on_the_results": {"notes": ["The remaining notes are on the crystal's structure and ground state.", "Spin–orbit coupling takes the ground state's density of states at the Fermi level from 0.36 to 0.53 per eV per atom. So large a change may come from a sharp peak, and is then unreliable."]}, "run_times": {"this_property": ["Our DFT code, r²SCAN+rVV10 single point with Bader charges (6 atoms, 576 k-points): 30 s on 4 vCPUs (AMD EPYC)."]}}